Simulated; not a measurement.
{"formula": "SrIn6Ga2", "space_group": "P4/mmm", "property": "orbital make-up of the electronic states", "method": {"name": "r²SCAN, with Löwdin's projections of the states", "program": "our DFT code", "known_error": "In our tests on 61 crystals, our DFT code and VASP agreed within 0.05 eV on a centre and 1 point on a share nine times in ten, but another choice of orbitals often changes a share by 10 to 60% of itself, and typically moves a centre by 0.1 eV, or by 0.3 for an early metal's d and 0.7 for a metal's p."}, "notes": ["Our DFT code projects the states on free atoms' orbitals, made orthogonal by Löwdin's method, and our own script averages over energy, so counts and shares are approximate.", "A shell's centre is the mean energy of the middle 80% of its filled states, over all its element's atoms, and its marks are the means around their 10% and 90% points. Its count includes its share of the bonds, so a formally empty shell has one too.", "Energies are from the Fermi level, and states are counted down to −17 eV. A shell may have gaps between its marks, so its centre is a mean and needn't be a level. Weight in a distant band can pull a mark far out, and the centre too.", "Densities of states are of both spins, and are converged to about 5%, except beside narrow peaks and in dips. Those at the Fermi level are averaged over about 0.1 eV, so beside a steep edge they take in its tail.", "The rest of the states lies in shells that aren't named, such as most elements' outer s, or in no orbital, as between the atoms. Most metals' empty p shells aren't projected on, so their neighbours' counts and shares take in part of that weight.", "The empty d shell of Sr is projected on for the shares, and not for the counts.", "The d shell of Sr is wide enough to take in part of the neighbours' states, so its weight at the Fermi level can be too high.", "These states are calculated without spin–orbit coupling, which would split In 5p."], "values": {"filled_shells": {"In 5s": {"electrons_per_atom": 1.2, "centre_eV": -4.73, "lower_mark_eV": -8.7, "upper_mark_eV": -0.8}, "In 5p": {"electrons_per_atom": 1.8, "centre_eV": -3.54, "lower_mark_eV": -8.1, "upper_mark_eV": -0.6}, "Ga 4s": {"electrons_per_atom": 1.2, "centre_eV": -6.43, "lower_mark_eV": -9.1, "upper_mark_eV": -2.0}, "Ga 4p": {"electrons_per_atom": 2.4, "centre_eV": -2.99, "lower_mark_eV": -6.9, "upper_mark_eV": -0.5}}, "states_at_the_fermi_level_per_eV_per_atom": 0.43, "mean_states_per_eV_per_atom_in_ranges_from_the_fermi_level": {"−1.5 to 0 eV": 0.43, "−0.3 to 0 eV": 0.44, "0 to 0.3 eV": 0.43, "0 to 1.5 eV": 0.42}, "shares_at_the_fermi_level_percent": {"In 5p": 44, "In 5s": 23, "Ga 4p": 18, "Sr 4d": 10, "Ga 4s": 2, "the rest": 3}, "states_at_the_fermi_level_per_eV_per_atom_of_its_element": {"Sr 4d": 0.4, "In 5s": 0.15, "In 5p": 0.29, "Ga 4s": 0.047, "Ga 4p": 0.35}}, "structure": {"cell": {"a": 4.583, "c": 10.963}, "sites": [["Sr", "1a", 0, 0, 0], ["In", "1b", 0, 0, 0.5], ["In", "1d", 0.5, 0.5, 0.5], ["In", "4i", 0, 0.5, 0.2718], ["Ga", "2h", 0.5, 0.5, 0.1134]], "relaxed_in": "r²SCAN", "starting_structure": "a calculated one from the Alexandria database"}, "ground_state": {"method": "r²SCAN", "program": "our DFT code", "energy_above_hull_meV_per_atom": 61, "magnetic_order": "none"}, "notes_on_the_results": {"notes": ["Within 1.5 eV of the Fermi level the density of states, per eV and atom and averaged over about 0.1 eV, is highest (0.57) at the upper end of that range. Within 1.5 eV of the Fermi level it is lowest (0.35) at +0.90 eV."]}, "run_times": {"this_property": ["Our DFT code, r²SCAN single point with density of states, 2 runs (9 atoms, 256 k-points, 1,176-point k-mesh for the density of states): 17 to 18 s each on 16 vCPUs (AMD EPYC).", "Of these, the runs added for the analysis of the shells (methods run: r²SCAN) used 4.5 vCPU-minutes.", "Of these, the runs added for the analysis of the Fermi level (methods run: r²SCAN) used 4.8 vCPU-minutes.", "A calculation may also rest on runs that weren't added for it."]}}